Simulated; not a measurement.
{"formula": "SrAgAl6", "space_group": "P4/mmm", "property": "surface energy and work function", "of": {"face": "(1 0 0)", "terminations": ["SrAgAl2, with 4 Al at 2.21 Å beneath it as cut", "4 Al, with SrAgAl2 at 2.21 Å beneath it as cut"]}, "method": {"name": "r²SCAN on a slab", "program": "dft", "known_error": "In our r²SCAN tests, work functions were 0.2 eV too low on average and up to 0.7 (37 faces of 16 crystals), and five elements' mean surface energies within 21% of measurement; compounds' are untested."}, "notes": ["The surface stress is rough: in our test on one face of a metal, it went from 0.8 to 1.9 N/m with the mesh and the thickness.", "The cut breaks 16.0 Al–Al (2.67 to 3.13 Å), 16.0 Sr–Al (3.38 to 3.56 Å) and 5.3 Ag–Al (2.64 Å) bonds per nm², for the two new faces together.", "The slab's two sides differ, so its energy and stress are their means, and any pair of numbers is in the order of the terminations.", "The slab is bare and stoichiometric. A learned potential (PET-OMat) chose its cut and starting positions, from which r²SCAN relaxed it, with its middle held. A reconstruction may have been missed, and no other thickness was tried."], "structure": {"cell": {"a": 4.421, "c": 8.461}, "sites": [["Sr", "1a", 0, 0, 0], ["Ag", "1b", 0, 0, 0.5], ["Al", "2h", 0.5, 0.5, 0.153], ["Al", "4i", 0, 0.5, 0.3294]], "relaxed_in": "r²SCAN", "starting_structure": "a calculated one from the Alexandria database", "slab": {"atoms": 24, "thickness_A": 13.3, "surface_cell": {"a": 4.42, "b": 8.46, "gamma": 90.0}}}, "values": {"mean_surface_energy_J_per_m2": 0.96, "work_function_eV": [3.65, 4.56], "mean_tensile_surface_stress_averaged_over_directions_N_per_m": 1.8, "outer_atoms_move_out_from_slab_middle_A": [{"Al": 0.01, "Ag": 0.09, "Sr": 0.07}, {"Al": {"least": 0.05, "greatest": 0.16}}]}, "ground_state": {"method": "r²SCAN", "program": "dft", "energy_above_hull_meV_per_atom": 23, "magnetic_order": "none"}, "run_times": {"this_property": ["The learned potential PET-OMat, first guess at the structure, which DFT may not use (8 atoms): 7 s on 4 vCPUs (AMD EPYC).", "The learned potential PET-OMat, screening and relaxations of candidate slabs, 3 runs (at most 112 atoms): from 26 s (1 face) to 6.0 min (12 faces) on 16 vCPUs, summing to 7.0 min.", "r²SCAN relaxation in a fixed cell, 4 runs (cell with vacuum): from 19 s (16 atoms, 81 k-points, 4 steps) to 50 s (32 atoms, 45 k-points, 4 steps) on 16 vCPUs (Intel Xeon), summing to 2.2 min.", "r²SCAN single point, 5 runs: from 15 s (16 atoms, 728 k-points) to 52 s (32 atoms, 91 k-points, cell with vacuum) on 16 vCPUs (Intel Xeon), summing to 2.6 min.", "r²SCAN single point, 3 runs (8 atoms): from 14 s (1,352 k-points) to 31 s (1,430 k-points) on 4 vCPUs (Intel Xeon), summing to 65 s.", "Together these used 3.2 vCPU-hours.", "These runs were for 4 cuts of its faces together."]}}